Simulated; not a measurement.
{"step": "Ru(dmbd)(CO)2* → Ru(CO)2* + dmbd*", "abbreviations": {"dmbd": "2,3-dimethylbutadiene, C6H10"}, "face": "RuAl(100)", "about": "Part of a network of reactions for the thermal atomic layer deposition of RuAl on itself. The slab was cut from the crystal at rev-vdW-DF2's lattice (a = 2.993 Å), and is 8.8 Å thick, with its lowest 57% of atoms held and Al outermost. In rev-vdW-DF2 it had the lowest surface energy of 8 endings of 5 low-index faces that aren't polar, each in its smallest cell, at chemical potentials midway between those of the film's equilibria with its two neighbouring solids. In rev-vdW-DF2's tests of this slab with Cl, CO and an adatom, a finer k-mesh than the energies' moved an energy of adsorption by up to 0.02 eV (0.9%), a wider cell (where the site was the same) by 0.02 eV (0.9%), and more held layers by 0.02 eV (1.2%), where the percentages are of those energies' mean size.", "method": "Plane-wave PAW DFT in our DFT code. rev-vdW-DF2 made the structures and vibrations, from starts that learned potentials proposed, and r²SCAN+rVV10, optB88-vdW and RPBE are single points on those structures. optB88-vdW is close kin to rev-vdW-DF2, so their agreement shows little, and RPBE has no dispersion, so it binds large fragments too weakly. A star marks what is adsorbed. Each fragment is alone in its cell on a clean face, where a film that grows is crowded and rough. Energies are electronic, with no zero-point energy unless they say so. The slab is Al72Ru54, with its lowest 72 atoms held, in a cell of 1.61 nm² by 27.5 Å, with a dipole correction. Its k-mesh is 2×2 shifted for structures and 3×3 for energies, which are extrapolated from a Gaussian smearing of 0.2 eV. Each energy had a search for lower electronic states. rev-vdW-DF2's also tested for a magnet, and the other methods have spin only where it found one. Wavenumbers are with the slab held still, so by the reduced mass the stretch of a bond to one of its atoms is too low, by up to about half where that atom is much the lighter. Reactants and products are each at their lowest found, and apart, from runs that aren't among those timed here. Atoms count as bonded within 1.22 times the sum of their covalent radii plus 0.1 Å, and hollows of different stacking aren't told apart.", "search": "The learned potential PET-MAD began 32 scans, and refined the lowest, which it also tried at 24 other places. Another learned potential climbed from 32 copies of the lowest tops. DFT tried 2 of the lowest paths, and a lower one may exist. Moves between sites and conformers are taken to be faster than the step. One calculator jumped between all these structures, which is the likely cause of any warning on its trajectory's energy.", "known_errors": ["Against 15 barriers of small molecules on Ru, Rh, Ir and NiAl, derived from measurements (three are those of functionals that match molecular beams, one of them RPBE), the mean absolute error was 0.41 eV (46% of the mean size) in rev-vdW-DF2, 0.50 (55%) in r²SCAN+rVV10, 0.35 (39%) in optB88-vdW and 0.16 (18%) in RPBE. On average rev-vdW-DF2 put the 7 from the gas 0.56 eV (77%) too low, the 5 splittings on the surface 0.29 eV (31%) too low and the 3 recombinations 0.28 eV (22%) too high. In rev-vdW-DF2, 29 differences between them of over 0.2 eV (0.87 on average) were 58% off, and 86% had the right sign. So rev-vdW-DF2 missed our pass mark (0.2 eV and 25%, with differences under 50% off and 85% right in sign). RPBE met it. Trends between faces are barely tested. No measured case had a halogen, a precursor or a large ligand, or was on Mo or a silicide.", "In all 26 whole reactions that were checked against tabulated enthalpies (of metal halides, carbonyls and RuO₄), all four methods put the way from the gaseous precursor to the film too far uphill, by a mean 1.6 to 1.9 eV a molecule (47% to 57% of the mean size). Their spread doesn't show this error, and how it's shared among the steps is unknown.", "A random 162 steps were searched again on PET-MAD alone, about three times as hard and from another seed. In rev-vdW-DF2 its top was over 0.1 eV lower (about 14% of a typical barrier) in 24, and that much higher in 11. Only 10 of the lower ones were converged saddles that lead to the products, and those were at most 0.5 eV lower.", "As a test of the program alone, VASP made r²SCAN+rVV10 single points on the same structures for 1099 steps of smaller fragments without spin. Its barriers differed from our DFT code's by a mean 0.004 eV (0.6% of their mean size), and by at most 0.03."], "outcome": "The top is a saddle that was converged on DFT's forces, with a negative curvature along its mode. DFT relaxations from its two sides gave the structures before and after it. Those could stop at 0.05 eV/Å, so either may be a shelf and no true minimum. The saddle's mode hardly changes the reacting Ru–C distance, so it's mainly another motion, such as a turn, a slide or an approach to the slab.", "top_above_the_reactants_eV": {"rev-vdW-DF2": 0.78, "r²SCAN+rVV10": 0.94, "optB88-vdW": 0.7, "RPBE": 0.75, "range": "0.24 eV, 30% of their mean size (0.24 eV without RPBE)"}, "reaction_energy_eV": {"rev-vdW-DF2": -0.71, "r²SCAN+rVV10": -0.44, "optB88-vdW": -0.83, "RPBE": -0.93, "range": "0.49 eV, 67% of their mean size (0.39 eV without RPBE)", "signs": "agree"}, "rates": {"about": "By transition-state theory, at kT/h over the highest in free energy of the top and the two sides, with no tunnelling, diffusion or count of equivalent paths. Where two fragments meet, a constant is per site, and is to be multiplied by both coverages. The adsorbate's atoms vibrate harmonically on a rigid slab, with imaginary modes and those under 50 cm⁻¹ raised to that, which understates the entropy of what is loosely bound.", "°C": [200, 300, 400], "forward": {"rev-vdW-DF2_zero_point_change_to_the_top_eV": -0.05, "rev-vdW-DF2_prefactor_over_the_top_at_300_°C_per_s": "2.4e+12", "log10_rate_constant_per_s": {"rev-vdW-DF2": [4.6, 6.0, 7.0], "r²SCAN+rVV10": [2.9, 4.5, 5.7], "optB88-vdW": [5.4, 6.7, 7.5], "RPBE": [4.9, 6.2, 7.2], "range": [2.5, 2.2, 1.8], "range_without_RPBE": [2.5, 2.2, 1.8]}}, "backward": {"rev-vdW-DF2_zero_point_change_to_the_top_eV": -0.03, "rev-vdW-DF2_prefactor_over_the_top_at_300_°C_per_s": "9.9e+11", "log10_rate_constant_per_s": {"rev-vdW-DF2": [-3.5, -0.8, 1.1], "r²SCAN+rVV10": [-2.4, 0.1, 1.9], "optB88-vdW": [-4.0, -1.2, 0.8], "RPBE": [-5.6, -2.5, -0.4], "range": [3.2, 2.6, 2.3], "range_without_RPBE": [1.6, 1.3, 1.1]}}}, "in_rev-vdW-DF2": {"apart": {"Ru(dmbd)(CO)2*": "Ru to 4 Al and 1 Ru; C to 1 Al (×3)", "Ru(CO)2*": "Ru to 4 Al and 1 Ru", "dmbd*": "C to 1 Al (×2)"}, "along_the_path": {"before": {"eV_against_the_top_on_the_structures_mesh": -0.7, "parting_Ru1–C10_Å": 2.21, "bonded": "Ru to 4 Al and 1 Ru; C to 1 Al (×3)"}, "top": {"eV_against_the_top_on_the_structures_mesh": 0.0, "parting_Ru1–C10_Å": 2.6, "bonded": "Ru to 4 Al and 1 Ru; C to 1 Al; C to 2 Al"}, "after": {"eV_against_the_top_on_the_structures_mesh": -0.78, "parting_Ru1–C10_Å": 3.97, "bonded": "Ru to 4 Al and 1 Ru; C to 1 Al (×2)"}}, "at_the_top": {"bonds_to_the_slab_Å": {"Ru1–Al(s)": [2.56, 2.59, 2.62, 2.68], "Ru1–Ru(s)": [3.04], "C2–Al(s)": [2.08], "C11–Al(s)": [2.2, 2.48]}, "own_bonds_Å": {"C2–C5": 1.47, "C5–C6": 1.51, "C5–C10": 1.42, "C10–C11": 1.5, "C10–C14": 1.53, "Ru1–C18": 1.89, "C18–O19": 1.17, "Ru1–C20": 1.89, "C20–O21": 1.18}, "bader_charge_e": -3.03, "bader_charges_e": {"Ru1": -0.78, "C2": -0.56, "C5": -0.03, "C6": 0.03, "C10": -0.08, "C11": -0.62, "C14": 0.05, "C18": 0.71, "O19": -1.16, "C20": 0.67, "O21": -1.15}, "work_function_eV": {"clean": 3.39, "with_it": 4.03}, "d_band_centre_of_the_bonded_atoms_when_clean_eV": -1.23, "largest_move_of_a_slab_atom_Å": 0.29, "wavenumbers_cm-1": "7i 28 59 77 82 97 104 111 128 143 155 207 212 241 284 305 338 363 366 377 426 457 463 481 483 487 500 528 560 624 721 871 916 977 985 1000 1009 1033 1054 1122 1158 1231 1346 1351 1360 1390 1410 1425 1430 1446 1463 1844 1875 2617 2877 2884 2912 2936 2956 2964 3010 3050 3073", "structure_Å": "Ru1 0.00 0.00 1.71; C2 2.13 -3.68 2.25; H3 1.80 -4.64 2.69; H4 3.23 -3.59 2.40; C5 1.42 -2.57 2.88; C6 0.31 -2.98 3.81; H7 0.74 -3.52 4.67; H8 -0.37 -3.69 3.31; H9 -0.29 -2.14 4.18; C10 1.94 -1.25 2.90; C11 3.15 -0.94 2.05; H12 3.65 -0.02 2.40; H13 3.95 -1.73 2.18; C14 1.90 -0.51 4.24; H15 2.63 -1.00 4.92; H16 0.92 -0.52 4.72; H17 2.21 0.53 4.13; C18 -1.54 -0.60 2.62; O19 -2.49 -0.92 3.23; C20 0.38 1.61 2.64; O21 0.56 2.55 3.31; Ru(s) 0.11 0.02 -1.32; Al(s) 0.04 2.06 0.14; Al(s) 2.23 -0.10 0.23; Al(s) -1.98 0.06 0.09; Al(s) 0.03 -2.05 0.08; Al(s) 2.12 -4.10 0.22; Al(s) 4.17 -1.97 0.04"}}, "notes": ["Whatever has over nine atoms other than H is in a wider cell than the rest. Each energy is taken against its own cell's clean slab."], "run_times": ["a search for a fragment's poses with the learned potential PET-MAD (147 atoms): 1,246 s on 16 vCPUs (AMD EPYC).", "a search for a step's saddles with the learned potential PET-MAD (147 atoms): 4,197 s on 16 vCPUs (AMD EPYC).", "rev-vdW-DF2 search for a saddle and its ends in our DFT code, with the learned potential PET-MAD choosing the steps, 2 runs (147 atoms): 533 to 2,388 s each on 16 vCPUs (AMD EPYC).", "rev-vdW-DF2 relaxation of a slab in our DFT code (126 atoms): 84 s on 16 vCPUs (AMD EPYC).", "rev-vdW-DF2 single point on a slab in our DFT code, with a search for lower electronic states, 3 runs (126 to 147 atoms): 52 to 442 s each on 16 vCPUs (AMD EPYC).", "r²SCAN+rVV10 single point on a slab in our DFT code, with a search for lower electronic states, 2 runs (126 to 147 atoms): 325 to 328 s each on 16 vCPUs (AMD EPYC).", "optB88-vdW single point on a slab in our DFT code, with a search for lower electronic states, 2 runs (126 to 147 atoms): 91 to 115 s each on 16 vCPUs (AMD EPYC).", "RPBE single point on a slab in our DFT code, with a search for lower electronic states, 2 runs (126 to 147 atoms): 63 to 99 s each on 16 vCPUs (AMD EPYC).", "searches for saddles and their ends with a learned potential, and not DFT (147 atoms): 20 s on one shared H100.", "rev-vdW-DF2 force constants of an adsorbate by finite differences in our DFT code, 4 runs (147 atoms): 1,024 to 1,261 s each on 16 vCPUs (AMD EPYC)."]}